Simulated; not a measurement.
{"formula": "ZnS", "space_group": "P6_3mc", "property": "point defect", "of": {"defect": "interstitial S"}, "method": {"name": "r²SCAN supercell at one k-point, searched from several starting structures in PBEsol, corrected for its size, and set against HSE06's band edges, with the energies of the states that are stable or nearly so from a larger supercell of 112 atoms", "program": "VASP 6.6.1, with our DFT code for the band edges and the permittivity, and pydefect 0.10.1 for the correction", "known_error": "This sort of defect wasn't checked systematically, but donors' levels deeper than 0.1 eV were 0.4 eV from measured ones on average, and anion vacancies' 0.6 eV; formation energies were 0.5 eV off for Schottky and Frenkel pairs, nearly all in halides, and a like calculation of neutral oxygen vacancies was 0.8 eV off; those tests had no larger supercell."}, "notes": ["Charges from +2 to −2 were calculated, in a supercell of 56 atoms whose images lie 10.1 Å apart. There, at one mean-value k-point, away from Γ, VASP relaxed 35 defect structures with PBEsol, and then, with r²SCAN, the best at each charge that the defect held. A relaxation stops, often at its first step in the second functional, once it is predicted to gain under 4 meV more in the first or 8 meV in the second, and that gain is counted. One that runs out of steps may have up to 50 meV left. The size correction (after Kumagai and Oba) uses a static permittivity of 8.4 to 8.6 by axis.", "The remaining notes are on the crystal's structure and ground state.", "The gap in r²SCAN is typically 20 to 30% too narrow, by our tests."], "caution": "Some of these results are doubtful; see the notes after them.", "structure": {"cell": {"a": 3.809, "c": 12.466}, "sites": [["Zn", "2a", 0, 0, 0], ["Zn", "2b", "1/3", "2/3", 0.2499], ["S", "2a", 0, 0, 0.1871], ["S", "2b", "1/3", "2/3", 0.4375]], "relaxed_in": "r²SCAN", "starting_structure": "a measured one from the Crystallography Open Database"}, "values": {"host_band_gap_eV": 3.4, "stable_charges": [2, 1, 0, -2], "transition_levels": [{"charges": "+2/+1", "above_valence_band_eV": 0.03, "below_conduction_band_eV": 3.37}, {"charges": "+1/0", "above_valence_band_eV": 0.66, "below_conduction_band_eV": 2.75}, {"charges": "0/-2", "above_valence_band_eV": 3.11, "below_conduction_band_eV": 0.3}], "formation_energy_with_fermi_level_at_valence_band_top_eV": {"+2": 1.57, "+1": 1.6, "0": 2.26, "-2": 8.47}, "formation_energy_with_fermi_level_in_mid_gap_eV": 2.26, "growth_for_these_energies": {"favours_the_defect": "most", "chemical_potentials_from_elements_at_0_K_eV": {"S": 0.0}, "in_equilibrium_with": ["elemental S"]}, "opposite_growth": {"chemical_potentials_from_elements_at_0_K_eV": {"S": -1.96}, "in_equilibrium_with": ["elemental Zn"], "adds_to_formation_energy_eV": 1.96}, "unpaired_electrons": {"+2": 0, "+1": 1, "0": 0, "-2": 0}}, "ground_state": {"method": "r²SCAN", "program": "our DFT code", "energy_above_hull_meV_per_atom": 0, "magnetic_order": "none"}, "notes_on_the_results": {"notes": ["Aligned by the mean electrostatic potential, HSE06's valence-band top lies 0.46 eV below r²SCAN's, and its conduction-band bottom 0.20 eV above r²SCAN's, whose gap is 2.74 eV with the supercell's settings. Unless it is said below, a deep level stays put while those edges move, so its depth changes by that edge's shift.", "With r²SCAN, VASP also relaxed the states that are stable or nearly so in a larger supercell, of 112 atoms whose images lie 13.2 Å apart, and corrected them likewise. That changed their energies by +0.05 eV at +2, −0.02 eV at +1, −0.06 eV at 0, −0.02 eV at −1, 0.00 eV at −1 with the hole trapped and 0.00 eV at −2. The results include those changes, while the structures, the relaxation that follows a capture and any other state's energy are the first cell's. Counting from the valence-band top, the first cell alone gave (+2/+1) at 0.10 eV; (+1/0) at 0.70 eV; (0/−2) at 3.07 eV.", "The level (0/−2) takes more than one electron at once (negative U), and there the charge −1 lies 0.45 eV higher with its hole self-trapped (and its self-interaction taken out).", "At a charge of −2, it has 6 Zn at 2.39 to 2.63 Å and 3 S at 2.88 to 2.90 Å. At a charge of 0, it has 1 S at 2.02 Å and 2 Zn at 2.28 to 2.31 Å, and one S atom has moved 1.0 Å away from it. At a charge of +1, with one unpaired electron and 69% of the atoms' spin on two S, it has 1 S at 2.00 Å and 1 Zn at 2.32 Å, and one S atom has moved 1.1 Å away from it. At a charge of +2, it has 2 S at 2.06 to 2.11 Å and 1 Zn at 2.38 Å, and 2 S atoms have moved 0.6 to 0.7 Å off their sites.", "The following capture's numbers are only for information, and aren't settled, since one of its two states is never stable. At a charge of −1 the defect can capture an electron from the conduction-band bottom, which frees 0.75 eV. The atoms then move, by 11.3 amu^½ Å in mass-weighted distance, and give 1.28 eV to phonons, which is more than that, so it gives off no light. Of that relaxation, 0.25 eV is the correction for the cell's size, mostly for the ions' polarisation beyond it. The motion and its forces are only those within the cell. By the forces that set off that motion, the phonons' mean energy is 26 meV, and so the Huang–Rhys factor is 50. The two states' parabolas cross 0.06 eV up, which is the classical barrier to capture without light. Any error in HSE06's gap passes into these energies. This capture is at the level (−1/−2), 2.66 eV above the valence-band top and 0.75 eV below the conduction-band bottom. That isn't among the levels above, since the state at a charge of −1 misses being stable by 0.45 eV where it comes nearest. In that state the hole traps itself. It is shared by two S, which close from 2.90 to 2.66 Å and hold 31% of its orbital each.", "That near the valence-band top, and at so high a charge, (+2/+1) may not lie in the gap at all, given the error of the correction for the cell's size. That near the conduction-band bottom, and at so high a charge, (0/−2) may not lie in the gap at all, given the error of the correction for the cell's size.", "With the Fermi level at the valence-band top, the formation energy is 5.82 eV at a charge of −1. By these runs that charge is never stable.", "The level (+2/+1) lies inside r²SCAN's own valence band, and would leave the gap if it moved with that edge to HSE06's. Each charge's spin was chosen in PBEsol, at a k-point that splits degenerate levels, so a higher one may be the true one. Only its likeliest places were calculated, so a lower one may have been missed. Only the nearest neighbours are listed, so longer bonds may be left out. HSE06 often makes so wide a gap too narrow, by a few tenths of an eV or, in the widest, by over 2 eV, so levels may lie further from one edge or both than is given, and one just inside the true gap may be missed. The edges' error also passes into the formation energies of charged states, and of those with a shallow or localised carrier.", "Another form of this crystal is 1 meV per atom lower, so this one may be unstable to a distortion that this supercell can't hold."]}, "run_times": {"this_property": ["Our DFT code, r²SCAN single point (8 atoms, 72 k-points): 7 s on 4 vCPUs (AMD EPYC).", "Our DFT code, HSE06 single point (8 atoms, 72 k-points): 16 s on 16 vCPUs (AMD EPYC).", "Our DFT code, r²SCAN single point with band energies (8 atoms, 192 k-points, bands at 4 k-points): 6 s on 4 vCPUs (AMD EPYC).", "Our DFT code, r²SCAN DFPT Γ-point phonons, permittivity and Born charges with their ground state (8 atoms, 147 k-points, further k-points of its own for the field's response): 23 s on 16 vCPUs (AMD EPYC).", "pydefect, finite-size charge corrections, 41 runs: 2 to 4 s each on 4 vCPUs, summing to 1.7 min.", "Its runs, timed or not, include those on the perfect crystal, and any on an element, but not those behind its hull of competing phases."]}}